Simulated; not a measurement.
{"formula": "YCu3(OH)6Cl3", "space_group": "P-3m1", "property": "refractive index and optical absorption", "method": {"name": "r²SCAN by independent particles, moved to HSE06's gap, without excitons, local fields, phonons or spin–orbit coupling", "program": "dft", "known_error": "We have no test on magnets, and in our tests on 54 other crystals with direct gaps over 1.2 eV, it missed the refractive index measured below the gap by 3% on average."}, "notes": ["The onsets share the error of HSE06's gap. In our tests on nine magnetic oxides of copper, HSE06's gap was always wider than the measured one, by 1.4 eV on average.", "The remaining notes are on the crystal's structure and ground state.", "r²SCAN can choose the wrong magnetic order, or give one to a crystal that really has none."], "caution": "Some of these results are doubtful; see the notes after them.", "values": {"refractive_index_at_long_wavelengths": 1.78, "electronic_permittivity": 3.17, "refractive_index_at_589_nm": 1.81, "refractive_index_at_589_nm_by_polarisation": {"across c": 1.83, "along c": 1.79}, "birefringence_at_long_wavelengths": 0.023, "birefringence_at_589_nm": 0.037, "abbe_number": 32, "onset_of_direct_absorption_at_1_per_μm_eV": 4.03, "onset_above_band_gap_eV": 0.06, "onset_of_direct_absorption_at_10_per_μm_eV": 4.44, "direct_absorption_at_589_nm_per_μm": 0, "efficiency_of_an_ideal_solar_cell_0.5_μm_thick_by_direct_absorption_percent": 0.0}, "structure": {"cell": {"a": 6.765, "c": 5.587}, "sites": [["Y", "1a", 0, 0, 0], ["Cu", "3e", 0.5, 0, 0], ["O", "6i", 0.1915, 0.8085, 0.1321], ["H", "6i", 0.2071, 0.7929, 0.3037], ["Cl", "1b", 0, 0, 0.5], ["Cl", "2d", "1/3", "2/3", 0.6286]], "relaxed_in": "r²SCAN", "starting_structure": "a calculated one from the Open Quantum Materials Database"}, "ground_state": {"method": "r²SCAN", "program": "dft", "energy_above_hull_meV_per_atom": 0, "magnetic_order": "antiferromagnetic"}, "notes_on_the_results": {"notes": ["Every transition is moved up by 2.44 eV, which makes the least direct gap 4.00 eV, as in HSE06. The band gap in HSE06 is 3.97 eV, and without phonons nothing is absorbed between the two.", "The transition across r²SCAN's least direct gap is forbidden or nearly so: its Kane energy 2|p|²/m is under 0.01 eV. No transition at that point up to 3.0 eV higher has a mean Kane energy of 1 eV.", "The polarisations' onsets lie close together: their spread, from where one reaches 1 per μm to where all do, is 0.03 eV.", "Up to 11 eV, the mean ε₂, smoothed, has peaks of 1.2 at 4.6 eV, 1.5 at 5.7 eV, 1.8 at 8.0 eV and 3.6 at 10.0 eV.", "The shift exceeds the gap that it corrects, so the strength of the absorption near the edge is uncertain. Where that absorption is strong, the index is uncertain too, even at long wavelengths. In a magnet one shift for all transitions is crude, and those within an ion's own shell, which colour many such crystals, are missing. Its magnetic order, with its orbitals, has less symmetry than the given structure, and so adds to any difference between polarisations. Domains, or warmth, would average that part out.", "The order of its spins splits polarisations that the given structure makes alike, so the spread of the onsets is unsure, and the birefringence may owe something to that order.", "The remaining notes are on the crystal's structure and ground state.", "A non-collinear magnetic order, of which none was calculated, is likely to be lower.", "In its magnetic order, a distortion shifts atoms by up to 0.03 Å, which is averaged out in the structure that is given.", "Without a U, the gap in r²SCAN of a compound with moments on an open d shell can be several times too narrow."]}, "run_times": {"this_property": ["HSE06 single point with band energies (38 atoms, 18 k-points, bands at 4 k-points, spin-polarised): 2.4 min on 16 vCPUs (AMD EPYC).", "r²SCAN single point with independent-particle optics, 2 runs (38 atoms, 144 k-points, spin-polarised): 79 s (1 k-point for the optics, 62 empty bands) and 32 min (111 empty bands) on 16 vCPUs (AMD EPYC).", "Together these used 9.6 vCPU-hours."]}}